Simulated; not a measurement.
{"material": "amorphous SiO₂/largely crystalline HfO₂ with an oxide layer of 50% Be and 50% In", "family": "dipole layers between amorphous silica and largely crystalline hafnia", "design": {"dopant": "Be", "codopant": "In", "share": 50}, "added_cations_1e14_per_cm2": {"Be": 3.63, "In": 3.63}, "method": "Learned potentials made this structure. NEP89 quenched the two films, and PET-MAD relaxed them, and then, with every mass set to 25 u, melted the middle of the stack at 5000 K, held it at 3200 K for 4.5 ps, cooled it to 1400 K in 9 ps and then to 100 K, and relaxed it. r²SCAN at 500 eV (PAW, Γ point, dipole correction) then relaxed it for up to 12 steps, towards 0.12 eV/Å. Atoms tagged 0 stayed where the potentials put them, and those tagged 2 moved as one body. The undoped stacks' and crystalline oxides' values were calculated beforehand in the DFT code, with the same PAW files. A threshold shift is the vacuum step of a blank, which is the same stack with a layer of HfO₂, less this stack's.", "check_against_measurements": "This method missed its check: for six elements, differences between mean shifts were 0.32 V off, where 0.25 was allowed and predicting no change gives 0.44. That supports a large change's direction, and not its size. The other quantities are unchecked. No measured shift was compared for Be. No measured shift was compared for In.", "limits": "There is no silicon channel, gate metal or fixed charge, and the layer was put at the interface by hand. The potentials have no explicit long-range electrostatics. PET-MAD's energies favour large dipoles more than r²SCAN's do, so it probably exaggerates differences between layers. The slab's free faces can set its gap. The melt's height is fixed by an assumed volume for each oxide, which the added thickness mostly repeats.", "note": "This is one small glass. Its step scatters from glass to glass by 0.6 to 1.2 V, depending on the layer, so only the mean of many is a prediction. A state's shares are as the DFT code divides it among the atoms, and another division would give other shares.", "zero_of_the_shifts": "The blank only adds HfO₂ to HfO₂, which should shift nothing, yet its vacuum step lies 0.26 ± 0.05 V from that of the stack with no layer, for an unknown cause. So the zero of these shifts is unsure by about that much, and those from the blank were mostly more negative than the measured ones. This layer's mean shift is negative from the blank and positive from the stack with no layer, so the calculation doesn't show which way it moves a threshold.", "threshold_shift_of_all_cells_V": {"mean": -0.078, "standard_error": 0.077, "cells": 125, "mean_from_the_stack_with_no_layer": 0.182}, "r2SCAN": {"vacuum_step_hafnia_less_silica_eV": -2.149, "slab_gap_eV": 3.824, "highest_filled_state_shares": {"O": 0.94, "Si": 0.0, "Hf": 0.03, "In": 0.01, "Be": 0.02}, "lowest_empty_state_shares": {"O": 0.54, "Si": 0.03, "Hf": 0.08, "In": 0.32, "Be": 0.03}, "threshold_shift_V": 0.453, "largest_force_left_eV_per_angstrom": 0.105, "dopants": {"Be": {"effective_coordination_number": 3.06, "oxygen_bond_angstrom": 1.57, "share_of_its_oxygens_on_Si": 0.36, "share_of_its_oxygens_on_Hf": 0.45}, "In": {"effective_coordination_number": 4.7, "oxygen_bond_angstrom": 2.121, "share_of_its_oxygens_on_Si": 0.47, "share_of_its_oxygens_on_Hf": 0.53}}, "Si_O_Si_bridges": 43, "oxygens_on_one_Si": 11, "O_O_bonds": 0}, "structure_from_the_learned_potentials": {"cell_angstrom": [10.5, 10.5, 28.0], "elements": "O O O O O Si Si O O O O O O O Si O O Si O O O Si Si Si Si O O Si O O O Si O Si O O O O O O O Si O O O Si O Si O O Si Si O O Si O Si O O Si Si O O O Si O Si O O Si O Si O O O O Hf Hf O Hf Hf O O O O O O O O Hf O O Hf Hf O Hf O Hf Hf O O O Hf O Hf Hf O Hf O Hf O O O O Hf O Hf Hf O Hf O Hf O Hf O O O O O O O O O O O O O O O Hf Hf Hf O O In Be O O O O Be In O Be O O In O O Be O In", "tags": "000100001100000111100001011101001111100100100110101111101101001110011110211212212211111222212122211111211222112122121222111211122212112221212112111111111111111111", "positions_angstrom": [[8.595, 2.858, 5.16], [7.49, 2.323, 7.47], [4.572, 2.184, 7.754], [4.571, 6.932, 12.729], [8.938, 7.068, 8.411], [7.246, 3.088, 6.061], [4.482, 1.883, 6.165], [7.182, 4.684, 6.343], [7.773, 3.223, 11.567], [4.678, 0.205, 9.504], [0.291, 10.341, 7.824], [3.583, 8.041, 5.708], [9.866, 8.601, 6.118], [5.073, 6.066, 6.272], [10.054, 2.414, 5.762], [9.97, 4.56, 11.508], [1.442, 4.818, 12.637], [4.486, 1.794, 9.304], [3.115, 2.326, 10.071], [5.875, 2.416, 5.481], [7.478, 7.368, 6.309], [3.532, 6.531, 6.312], [8.811, 2.454, 8.392], [3.585, 7.783, 11.702], [6.568, 6.095, 6.846], [8.764, 3.807, 9.24], [2.227, 10.052, 10.291], [4.025, 0.558, 15.494], [2.935, 6.519, 7.832], [3.536, 4.889, 9.854], [10.207, 0.818, 5.424], [3.209, 9.513, 6.295], [4.052, 3.698, 12.367], [10.012, 8.629, 11.581], [0.613, 9.502, 12.355], [2.152, 1.112, 12.493], [9.056, 1.163, 9.313], [2.65, 5.409, 5.498], [6.499, 6.269, 8.467], [5.396, 2.884, 10.153], [4.184, 0.282, 5.92], [2.167, 3.931, 6.039], [1.086, 5.565, 9.732], [8.343, 9.506, 7.937], [10.048, 2.59, 7.372], [7.638, 6.911, 9.453], [5.088, 9.889, 15.172], [9.527, 10.202, 8.834], [8.571, 8.799, 12.3], [0.786, 3.398, 5.336], [3.983, 3.586, 10.708], [2.031, 10.151, 11.917], [9.902, 9.275, 10.089], [4.058, 8.198, 10.197], [0.884, 5.804, 11.366], [2.064, 4.099, 7.673], [3.523, 9.546, 9.449], [3.175, 9.133, 12.52], [1.741, 9.798, 5.7], [8.552, 4.353, 10.734], [8.673, 8.107, 7.142], [3.147, 9.31, 7.898], [10.357, 7.062, 11.574], [5.92, 9.21, 12.225], [7.291, 9.362, 11.448], [3.262, 2.797, 5.634], [2.335, 5.307, 8.744], [7.233, 8.345, 10.132], [7.534, 0.49, 11.341], [7.471, 1.807, 12.318], [0.926, 2.211, 14.591], [0.245, 10.005, 6.234], [3.873, 2.764, 22.774], [1.992, 1.456, 17.898], [8.69, 1.796, 13.471], [1.431, 2.764, 22.834], [9.047, 1.241, 18.696], [2.58, 4.513, 22.409], [9.08, 8.013, 20.82], [8.481, 1.447, 15.467], [10.492, 6.262, 21.31], [9.121, 9.768, 22.77], [4.986, 6.241, 19.207], [9.634, 5.886, 17.01], [10.05, 0.801, 16.817], [5.084, 9.835, 19.135], [2.801, 6.275, 15.294], [9.12, 2.767, 22.772], [6.679, 2.765, 22.827], [2.579, 1.013, 22.408], [6.36, 1.015, 21.009], [7.251, 4.885, 17.662], [7.826, 4.514, 22.401], [3.601, 4.764, 18.696], [1.431, 9.761, 22.833], [10.494, 2.765, 21.304], [9.083, 1.021, 20.816], [6.042, 6.111, 16.59], [3.733, 0.877, 18.727], [4.737, 2.73, 19.104], [6.016, 5.184, 14.892], [8.637, 4.466, 14.553], [2.58, 8.012, 22.41], [7.394, 0.868, 17.49], [9.594, 7.883, 18.453], [5.242, 6.265, 21.3], [6.356, 4.515, 21.01], [7.827, 8.014, 22.402], [2.611, 9.571, 18.528], [6.268, 2.927, 17.583], [3.832, 1.015, 20.822], [1.891, 4.353, 17.669], [6.68, 6.266, 22.826], [3.873, 9.767, 22.78], [1.199, 10.104, 17.189], [3.831, 8.019, 20.823], [3.977, 8.033, 18.726], [7.829, 1.015, 22.4], [1.108, 1.014, 21.018], [10.495, 9.762, 21.303], [10.168, 6.157, 19.292], [9.087, 4.457, 18.563], [4.795, 4.447, 17.168], [5.242, 2.765, 21.301], [9.389, 3.282, 16.812], [2.528, 10.431, 15.714], [10.276, 2.783, 19.183], [1.106, 4.516, 21.023], [1.433, 6.262, 22.84], [3.876, 6.265, 22.776], [10.184, 9.837, 19.031], [6.681, 9.766, 22.828], [7.814, 8.328, 17.894], [0.572, 8.148, 17.027], [9.078, 4.521, 20.817], [3.829, 4.519, 20.82], [9.121, 6.264, 22.781], [7.803, 10.173, 15.251], [1.108, 8.009, 21.021], [6.647, 9.422, 16.685], [5.242, 9.766, 21.304], [1.358, 6.113, 16.618], [3.744, 1.777, 14.402], [6.358, 8.016, 21.011], [5.746, 8.236, 13.916], [7.151, 4.142, 14.819], [4.657, 1.21, 16.898], [2.633, 6.595, 18.247], [2.344, 6.755, 11.629], [6.053, 1.924, 13.044], [2.165, 1.62, 13.89], [3.238, 5.451, 13.487], [7.708, 2.83, 19.003], [4.675, 2.416, 13.237], [7.85, 5.81, 10.622], [6.919, 2.766, 15.659], [10.314, 3.713, 13.491], [0.557, 4.708, 15.36], [5.08, 7.928, 17.11], [9.514, 4.762, 15.839], [6.88, 7.682, 15.479], [0.982, 2.826, 16.597]]}, "structure_after_r2SCAN": {"cell_angstrom": [10.5, 10.5, 28.0], "elements": "O O O O O Si Si O O O O O O O Si O O Si O O O Si Si Si Si O O Si O O O Si O Si O O O O O O O Si O O O Si O Si O O Si Si O O Si O Si O O Si Si O O O Si O Si O O Si O Si O O O O Hf Hf O Hf Hf O O O O O O O O Hf O O Hf Hf O Hf O Hf Hf O O O Hf O Hf Hf O Hf O Hf O O O O Hf O Hf Hf O Hf O Hf O Hf O O O O O O O O O O O O O O O Hf Hf Hf O O In Be O O O O Be In O Be O O In O O Be O In", "tags": "000100001100000111100001011101001111100100100110101111101101001110011110211212212211111222212122211111211222112122121222111211122212112221212112111111111111111111", "positions_angstrom": [[8.595, 2.858, 5.16], [7.49, 2.323, 7.47], [4.572, 2.184, 7.754], [4.531, 6.919, 12.656], [8.938, 7.068, 8.411], [7.246, 3.088, 6.061], [4.482, 1.883, 6.165], [7.182, 4.684, 6.343], [7.727, 3.241, 11.509], [4.647, 0.203, 9.529], [0.291, 10.341, 7.824], [3.583, 8.041, 5.708], [9.866, 8.601, 6.118], [5.073, 6.066, 6.272], [10.054, 2.414, 5.762], [9.941, 4.565, 11.45], [1.427, 4.8, 12.557], [4.456, 1.784, 9.293], [3.075, 2.334, 10.03], [5.875, 2.416, 5.481], [7.478, 7.368, 6.309], [3.532, 6.531, 6.312], [8.811, 2.454, 8.392], [3.53, 7.781, 11.66], [6.568, 6.095, 6.846], [8.742, 3.829, 9.205], [2.179, 10.016, 10.269], [3.945, 0.534, 15.362], [2.935, 6.519, 7.832], [3.515, 4.902, 9.864], [10.207, 0.818, 5.424], [3.209, 9.513, 6.295], [4.02, 3.679, 12.332], [9.964, 8.619, 11.574], [0.569, 9.474, 12.363], [2.078, 1.102, 12.423], [9.066, 1.169, 9.315], [2.65, 5.409, 5.498], [6.499, 6.269, 8.467], [5.365, 2.873, 10.144], [4.184, 0.282, 5.92], [2.167, 3.931, 6.039], [1.064, 5.574, 9.697], [8.343, 9.506, 7.937], [10.048, 2.59, 7.372], [7.63, 6.92, 9.439], [5.001, 9.864, 15.046], [9.527, 10.202, 8.834], [8.51, 8.807, 12.266], [0.786, 3.398, 5.336], [3.952, 3.577, 10.68], [1.977, 10.128, 11.89], [9.881, 9.273, 10.088], [4.029, 8.187, 10.17], [0.845, 5.81, 11.323], [2.064, 4.099, 7.673], [3.497, 9.541, 9.443], [3.13, 9.124, 12.498], [1.741, 9.798, 5.7], [8.517, 4.372, 10.692], [8.673, 8.107, 7.142], [3.147, 9.31, 7.898], [10.298, 7.05, 11.559], [5.87, 9.252, 12.144], [7.252, 9.382, 11.383], [3.262, 2.797, 5.634], [2.335, 5.307, 8.744], [7.208, 8.358, 10.086], [7.499, 0.504, 11.259], [7.429, 1.816, 12.235], [0.893, 2.246, 14.496], [0.245, 10.005, 6.234], [3.746, 2.757, 22.622], [1.886, 1.455, 17.769], [8.656, 1.797, 13.376], [1.305, 2.756, 22.683], [8.934, 1.229, 18.564], [2.454, 4.506, 22.257], [8.954, 8.005, 20.669], [8.386, 1.46, 15.347], [10.366, 6.255, 21.159], [8.995, 9.761, 22.619], [4.872, 6.239, 19.058], [9.5, 5.93, 16.867], [9.944, 0.809, 16.685], [4.977, 9.829, 18.99], [2.745, 6.277, 15.207], [8.994, 2.76, 22.621], [6.553, 2.758, 22.676], [2.453, 1.006, 22.256], [6.234, 1.008, 20.858], [7.14, 4.898, 17.525], [7.7, 4.507, 22.25], [3.488, 4.764, 18.543], [1.304, 9.754, 22.682], [10.367, 2.757, 21.153], [8.957, 1.014, 20.665], [5.94, 6.128, 16.457], [3.623, 0.87, 18.584], [4.622, 2.728, 18.964], [5.911, 5.197, 14.763], [8.536, 4.492, 14.416], [2.453, 8.004, 22.259], [7.281, 0.867, 17.377], [9.481, 7.874, 18.293], [5.116, 6.258, 21.149], [6.23, 4.508, 20.859], [7.701, 8.007, 22.251], [2.504, 9.574, 18.376], [6.155, 2.936, 17.446], [3.706, 1.008, 20.671], [1.769, 4.374, 17.54], [6.554, 6.258, 22.674], [3.747, 9.76, 22.628], [1.096, 10.107, 17.037], [3.705, 8.012, 20.672], [3.862, 8.031, 18.575], [7.703, 1.008, 22.248], [0.982, 1.007, 20.867], [10.369, 9.755, 21.152], [10.063, 6.159, 19.145], [8.973, 4.464, 18.41], [4.684, 4.44, 17.025], [5.116, 2.757, 21.15], [9.299, 3.319, 16.664], [2.44, 10.428, 15.58], [10.161, 2.772, 19.032], [0.98, 4.508, 20.871], [1.306, 6.255, 22.689], [3.749, 6.258, 22.625], [10.08, 9.831, 18.886], [6.554, 9.758, 22.677], [7.694, 8.346, 17.79], [0.477, 8.16, 16.884], [8.951, 4.514, 20.666], [3.702, 4.512, 20.669], [8.995, 6.257, 22.63], [7.689, 10.194, 15.137], [0.982, 8.002, 20.87], [6.538, 9.449, 16.579], [5.115, 9.759, 21.153], [1.254, 6.152, 16.471], [3.69, 1.776, 14.303], [6.232, 8.009, 20.86], [5.726, 8.221, 13.801], [7.056, 4.16, 14.68], [4.57, 1.18, 16.772], [2.526, 6.599, 18.102], [2.276, 6.782, 11.599], [6.02, 1.923, 12.975], [2.114, 1.647, 13.797], [3.213, 5.434, 13.418], [7.607, 2.841, 18.85], [4.641, 2.414, 13.172], [7.826, 5.83, 10.618], [6.832, 2.797, 15.544], [10.259, 3.726, 13.403], [0.448, 4.759, 15.232], [4.969, 7.937, 16.967], [9.405, 4.801, 15.699], [6.828, 7.682, 15.385], [0.876, 2.837, 16.494]]}, "run_times": ["melt and quench of 2 cells with the learned potential PET-MAD, 64 runs (162 atoms): 2,107 to 5,176 s each on 4 vCPUs (AMD EPYC, Intel Xeon).", "r²SCAN relaxation, 128 runs (162 atoms): 114 to 849 s each on 16 vCPUs (AMD EPYC, Intel Xeon).", "HSE06 single point, 4 runs (162 atoms): 663 to 802 s each on 16 vCPUs (Intel Xeon)."]}